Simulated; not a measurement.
{"formula": "SrZnPF", "space_group": "P4/nmm", "property": "point defect", "of": {"defect": "F on P's site"}, "method": {"name": "HSE06 supercell at one k-point, with the atoms held where r²SCAN left them after a search in PBEsol, and corrected for its size", "program": "VASP 6.6.1, with our DFT code for the band gap and the permittivities, and pydefect 0.10.1 for the correction"}, "notes": ["Charges from +2 to 0 were calculated, in a supercell of 64 atoms whose images lie 11.4 Å apart. There, at one mean-value k-point, away from Γ, VASP relaxed eleven defect structures with PBEsol, and then, with r²SCAN, the best at each charge that the defect held. A relaxation stops, often at its first step in the second functional, once it is predicted to gain under 4 meV more in the first or 8 meV in the second, and that gain is counted. One that runs out of steps may have up to 50 meV left. The size correction (after Kumagai and Oba) uses a static permittivity of 12.1 to 16.5 by axis.", "Only the nearest neighbours are listed, so longer bonds may be left out.", "The remaining notes are on the crystal's structure and ground state.", "The gap in r²SCAN is typically 20 to 30% too narrow, by our tests."], "caution": "Some of these results are doubtful; see the notes after them.", "values": {"host_band_gap_eV": 1.71, "stable_charges": [2, 0], "further_charges_may_be_stable": true, "transition_levels": [{"charges": "+2/0", "above_valence_band_eV": 0.41, "below_conduction_band_eV": 1.3}]}, "structure": {"origin_choice": 2, "cell": {"a": 4.013, "c": 9.014}, "sites": [["Sr", "2c", 0.25, 0.25, 0.3412], ["Zn", "2a", 0.75, 0.25, 0], ["P", "2c", 0.25, 0.25, 0.8392], ["F", "2b", 0.75, 0.25, 0.5]], "relaxed_in": "r²SCAN", "starting_structure": "a measured one from the Crystallography Open Database"}, "ground_state": {"method": "r²SCAN", "program": "our DFT code", "energy_above_hull_meV_per_atom": 0, "magnetic_order": "none"}, "notes_on_the_results": {"notes": ["VASP then ran HSE06 on three of the defect's structures and on the perfect cell, with the atoms held. Those are the states that were stable in r²SCAN or might become so, and the hybrid hasn't tested any other charge. The valence-band top is the perfect cell's highest level, moved by r²SCAN's step from its k-point to the true top, and the gap of 1.7 eV is HSE06's by our DFT code.", "As the Fermi level rises through the gap, the defect's charge goes from +2 to 0. (+2/0) lies 0.41 eV above the valence-band top and 1.30 eV below the conduction-band bottom. It takes more than one electron at once, but there the charge +1 lies 0.05 eV higher, so near that a negative U isn't shown. No negative state was found to be stable in the gap.", "Counting from the valence-band top, the study from r²SCAN's energies, in the same gap, has (+2/0) at 0.41 eV.", "At a charge of +2, it has 4 Sr at 2.80 to 3.06 Å, 4 F at 3.06 to 3.17 Å and 4 Zn at 3.12 to 3.27 Å, where P had 4 Zn at 2.48 Å and 4 Sr at 3.27 Å, and lies 0.7 Å off the site. At a charge of 0, it has 5 Sr at 2.68 to 3.11 Å and 4 F at 2.71 to 2.74 Å, where P had 4 Zn at 2.48 Å and 4 Sr at 3.27 Å (of which 4 Zn are now 3.50 Å away), and lies 1.4 Å off the site.", "No run was made at a negative charge, since the search stops where PBEsol shows no level of the defect's own for more electrons, so such a state isn't ruled out."], "on_the_method": {"known_error": "This sort of defect wasn't checked systematically, but donors' levels deeper than 0.1 eV were 0.3 eV from measured ones on average, and anion vacancies' 0.5 eV."}}, "run_times": {"this_property": ["Our DFT code, r²SCAN single point (8 atoms, 64 k-points): 5 s on 4 vCPUs (AMD EPYC).", "Our DFT code, HSE06 single point (8 atoms, 147 k-points): 21 s on 16 vCPUs (AMD EPYC).", "Our DFT code, r²SCAN single point with band energies (8 atoms, 128 k-points, bands at 4 k-points): 7 s on 4 vCPUs (AMD EPYC).", "Our DFT code, r²SCAN DFPT Γ-point phonons, permittivity and Born charges with their ground state (8 atoms, 144 k-points, 1,152-point k-mesh for the density and further k-points of its own for the field's response): 47 s on 16 vCPUs (AMD EPYC).", "pydefect, finite-size charge corrections, 11 runs: 2 to 4 s each on 4 vCPUs, summing to 26 s.", "Its runs, timed or not, include those on the perfect crystal, and the semilocal search for the defect's structures."]}}